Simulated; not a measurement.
{"formula": "CaMn(CO3)2", "space_group": "R-3", "property": "magnetocrystalline anisotropy and orbital moments", "method": {"name": "r²SCAN with spin–orbit coupling, in the projected form, by second variation", "program": "dft", "known_error": "On insulators with first-row d³ or high-spin d⁵ ions in our tests, it missed the measured anisotropy by up to 0.35 meV per magnetic atom. On eight of those in the DFT code, second variation missed by up to 0.13 meV, which was half of that crystal's measured value, and gave the wrong sign for one with a tiny anisotropy. r²SCAN has no unique form for spins that can tilt. On 60 random magnets with small cells, in the DFT code but with older PAW data and coarser k-meshes, the spin–orbit part in its multicollinear form, which we trust less, differed from the projected form's by a median of 21%, and had the other sign for 6. In the projected form, second variation came within 10% of self-consistent runs for 56 of the 58 of those that had both."}, "notes": ["These values belong to the calculated collinear order, which may well not be the real one, and another order would have others.", "Spin–orbit coupling is added to the collinear state by second variation. In r²SCAN the spin moments within atomic spheres are Mn ±4.28 μB. This calculation leaves out the U, so its moments and gap differ from the ground state's. Without spin–orbit coupling, and on a rough k-mesh, the gap is about 3.7 eV.", "The anisotropy is for 0 K, and includes the dipolar energy.", "The remaining notes are on the crystal's structure and ground state.", "In our tests on oxides of divalent Mn or Ni, the gap in r²SCAN with a U was mostly too narrow, by up to 1.8 eV.", "r²SCAN+U can choose the wrong magnetic order, or give one to a crystal that really has none."], "caution": "Some of these results are doubtful; see the notes after them.", "structure": {"cell": {"a": 4.89, "c": 16.292}, "sites": [["Ca", "3a", 0, 0, 0], ["Mn", "3b", 0, 0, 0.5], ["C", "6c", 0, 0, 0.2454], ["O", "18f", 0.0194, 0.2722, 0.2462]], "relaxed_in": "r²SCAN+U (U = 1.7 eV on Mn)", "starting_structure": "a calculated one from the Open Quantum Materials Database"}, "values": {"anisotropy_constant_MJ_per_m3": 0.0029, "anisotropy_energy_meV_per_magnetic_atom": 0.002, "easy_axis": "[0.56 1 −0.91]", "hard_axis": "[1 0.49 0.04]", "direction_is_clear_of_the_known_error": false}, "ground_state": {"method": "r²SCAN+U", "program": "dft", "energy_above_hull_meV_per_atom": 0, "magnetic_order": "antiferromagnetic"}, "notes_on_the_results": {"notes": ["In the calculated order, spins are opposed in 2/3 of the Mn–Mn pairs at 4.89 Å and in 1/3 at 6.12 Å. The real crystal's pattern can be another.", "The easiest direction comes out as [0.56 1 −0.91]. Spins along [−0.04 1 0.07] cost 0.0020 meV per magnetic atom more, and along [1 0.49 0.04], the hardest, 0.0653. The barrier between the first two is K = 0.0029 MJ/m³. K is less than semilocal functionals usually miss by in an insulator, so which direction is easier isn't settled. The order has less symmetry than the crystal, and this is for the domain whose spins are reversed by the shortest step along [110] and kept by that along b.", "In meV per magnetic atom, the energy along [−0.04 1 0.07] less that along [0.56 1 −0.91] is made of +0.0075 from spin–orbit coupling in second variation and −0.0055 from the dipolar fields between the atoms (without a sample's shape). Half the change in each element's spin–orbit energy is Ca −0.0001, Mn +0.0068, C +0.0001, O +0.0009. That splits what two elements cause together equally between them, and would add up to the first part if second order were exact.", "Orbital moments projected on orthogonalised (Löwdin) atomic orbitals are all under 0.002 μB.", "The dipolar part is summed over the spin density of the run without spin–orbit coupling. It leaves out each atom's field on itself, taking an atom to be all the points that lie nearest to it. With touching spheres as the atoms, it would be −0.0074 meV per magnetic atom, in place of −0.0055.", "In its projected form, r²SCAN sees the spin density only along the direction that is being tested, so a tilt of the spins away from that direction has no exchange field.", "The finest k-mesh has 384 points, with a smearing of 0.05 eV. The directions are compared by their free energies at that smearing. The PAW data and the cutoff, of 594 eV, are the defaults of the DFT code."]}, "run_times": {"this_property": ["r²SCAN single point (20 atoms, 48 k-points, spin-polarised): 69 s on 4 vCPUs (Intel Xeon).", "NumPy and SciPy, dipolar sum over the spin density: 12 s on 4 vCPUs (Intel Xeon).", "r²SCAN single point with force-theorem magnetic anisotropy, continued from the converged state, 2 runs (20 atoms, 48 k-points, spin-polarised): 98 s and 7.0 min (384-point k-mesh for the non-self-consistent bands) on 4 vCPUs (Intel Xeon).", "Together these used 40 vCPU-minutes."]}}